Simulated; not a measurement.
{"formula": "Cs2NaBi", "space_group": "P6_3/mmc", "property": "relaxed structure and formation energy", "method": {"name": "r²SCAN+rVV10", "program": "dft"}, "notes": ["A learned potential took the relaxation's first steps, and DFT finished it. No distortion of lower symmetry was looked for, except any that an order of spins or orbitals brings, so the crystal may be unstable against one.", "The values with spin–orbit coupling rest on a further run, with no atom moved. All the others leave it out.", "The hull is built from a list of measured and predicted phases of these elements, in the same method. Most of those were relaxed by a learned potential and then loosely by DFT, which in a few left the potential's cell as it was.", "Without spin–orbit coupling, which lowers free atoms of Tl, Pb, Bi and Po, the cohesive energy is too high.", "The formation energy is relative to bcc Cs, bcc Na and rhombohedral Bi.", "Our list of phases has no other structure of this formula, so none was compared.", "Its two gaps alone don't show whether spin–orbit coupling has inverted the bands.", "Without spin–orbit coupling, the gap in r²SCAN+rVV10 of a compound of Pb, Bi or Po can be far wider than the real one, as it is in PbTe and Bi₂Te₃.", "With spin–orbit coupling a gap in r²SCAN+rVV10 is usually too narrow, unless the bands are inverted, so it needn't be nearer the real one than the gap without."], "caution": "Some of these results are doubtful; see the notes after them.", "values": {"formation_energy_eV_per_atom": -0.53, "energy_above_hull_meV_per_atom": 0, "cohesive_energy_eV_per_atom": 1.84, "band_gap_eV": 0.48, "gap_is_direct": true, "least_direct_gap_eV": 0.48, "density_g_per_cm3": 4.45, "volume_Å3_per_atom": 46.46, "magnetic_order": "none", "formation_energy_with_spin_orbit_eV_per_atom": -0.525, "band_gap_with_spin_orbit_eV": 0.07, "least_direct_gap_with_spin_orbit_eV": 0.07, "dimensions_of_bonding": 3, "is_polar": false, "nearest_neighbours_Å": {"Na–Bi": 3.38, "Cs–Bi": 3.96}, "neighbours": {"Cs": "4 Bi (3 at 3.96 and 1 at 4.19 Å), 3 Na at 3.96 Å and 4 Cs (3 at 4.00 and 1 at 4.11 Å)", "Na": "3 Bi at 3.38 Å and 6 Cs at 3.96 Å", "Bi": "3 Na at 3.38 Å and 8 Cs (6 at 3.96 and 2 at 4.19 Å)"}, "lowest_mixture_of_other_formulas": [{"formula": "Cs3Bi", "space_group": "Fm-3m", "share_of_atoms": 0.667, "formation_energy_eV_per_atom": -0.538, "structure_is_from": "the Materials Project"}, {"formula": "Na3Bi", "space_group": "P6_3/mmc", "share_of_atoms": 0.333, "formation_energy_eV_per_atom": -0.495, "structure_is_from": "the Materials Project"}], "energy_above_that_mixture_meV_per_atom": -6}, "structure": {"cell": {"a": 5.862, "c": 12.492}, "sites": [["Cs", "4f", "1/3", "2/3", 0.5855], ["Na", "2b", 0, 0, 0.25], ["Bi", "2c", "1/3", "2/3", 0.25]], "relaxed_in": "r²SCAN+rVV10", "before_relaxation": {"source": "a calculated one from the Open Quantum Materials Database", "space_group": "P6_3/mmc", "cell": {"a": 5.915, "c": 12.949}, "sites": [["Cs", "4f", "1/3", "2/3", 0.5898], ["Na", "2b", 0, 0, 0.25], ["Bi", "2c", "1/3", "2/3", 0.25]]}}, "notes_on_the_results": {"notes": ["With a gap as narrow as this crystal's, r²SCAN+rVV10 can put the wrong valley lowest, as it does in Ge.", "The relaxed crystal is itself among the listed phases, one from OQMD.", "No moments survive from a start with parallel spins.", "The band gap is direct, at Γ."], "on_the_method": {"known_error": "On compounds with a large volume per atom in our tests, it missed measured formation enthalpies by 0.06 eV per atom and volumes by 1.7% on average. Its competing phases and elements may have used any of our builds. Put on one zero, their energies agreed within 0.13 meV per atom in nine of ten, but about one magnetic run in fifty ended in another state."}}, "run_times": {"relaxation_and_ground_state": ["The learned potential PET-MAD, first guess at the structure, which DFT may not use (8 atoms): 10 s on 4 vCPUs (AMD EPYC).", "r²SCAN+rVV10 single point, 2 runs (8 atoms): 7 s (50 k-points) and 10 s (32 k-points, spin-polarised) on 4 vCPUs.", "r²SCAN+rVV10 relaxation (8 atoms, 75 k-points, 5 steps): 28 s on 4 vCPUs (Intel Xeon).", "r²SCAN+rVV10 relaxation (8 atoms, 147 k-points, 4 steps): 6 s on 16 vCPUs (AMD EPYC).", "r²SCAN+rVV10 single point with band energies (8 atoms, 81 k-points, bands at 56 k-points): 5 s on 16 vCPUs (AMD EPYC).", "r²SCAN+rVV10 single point with band energies (8 atoms, 81 k-points, bands at 3 k-points): 10 s on 4 vCPUs (AMD EPYC).", "r²SCAN+rVV10+SOC single point with band energies, 2 runs (8 atoms, 50 k-points): 7 s (with a search for the band edges over many further k-points) and 16 s (bands at 10 k-points) on 16 vCPUs.", "Together these used 13 vCPU-minutes."]}}